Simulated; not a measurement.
{"fragment": "AlH(acac)", "formula": "AlC5H8O2", "abbreviations": {"acac": "acetylacetonate, C5H7O2"}, "face": "Co(0001)", "about": "Part of a network of reactions for the thermal atomic layer deposition of Co on itself. The slab was cut from the crystal at rev-vdW-DF2's lattice (a = 2.478, c = 4.003 Å), and is 6.0 Å thick, with its lowest 50% of atoms held. It's a magnet in rev-vdW-DF2, with up to 1.7 μB on an atom, and the learned potentials that proposed its structures take no spin. In rev-vdW-DF2's tests of this slab with Cl, CO and an adatom, a finer k-mesh than the energies' moved an energy of adsorption by up to 0.02 eV (1.2%), a wider cell (where the site was the same) by 0.01 eV (0.7%), and more held layers by 0.02 eV (0.9%), where the percentages are of those energies' mean size. r²SCAN+rVV10 makes the clean slab a stronger magnet than rev-vdW-DF2 does (1.80 μB an atom against 1.67), and can stand apart on it: counted from CH₄ and H₂, it puts a C atom 0.67 eV higher, against at most 0.13 on the pure metals without spin.", "method": "Plane-wave PAW DFT. rev-vdW-DF2 made the structures and vibrations, from starts that learned potentials proposed, and r²SCAN+rVV10, optB88-vdW and RPBE are single points on those structures. optB88-vdW is close kin to rev-vdW-DF2, so their agreement shows little, and RPBE has no dispersion, so it binds large fragments too weakly. A star marks what is adsorbed. Each fragment is alone in its cell on a clean face, where a film that grows is crowded and rough. Energies are electronic, with no zero-point energy unless they say so. The slab is Co64, with its lowest 32 atoms held, in a cell of 0.85 nm² by 25 Å, with a dipole correction. Its k-mesh is 2×2 shifted for structures and 3×3 shifted for energies, which are extrapolated from a Gaussian smearing of 0.2 eV. Each energy had a search for lower electronic states. rev-vdW-DF2's also tested for a magnet, and the other methods have spin only where it found one. Free molecules and solids were relaxed in rev-vdW-DF2 too, in cells and meshes of their own, and each method has one cutoff for them and the slab. Atoms count as bonded within 1.22 times the sum of their covalent radii plus 0.1 Å, and hollows of different stacking aren't told apart. Wavenumbers are with the slab held still, so by the reduced mass the stretch of a bond to one of its atoms is too low, by up to about half where that atom is much the lighter.", "search": "The learned potential PET-MAD relaxed 112 starts, which were made by docking it at random sites. It then tried 96 changes to the lowest. Another learned potential relaxed 144 more starts. DFT relaxed 5 of the proposed structures.", "known_errors": ["Against 9 binding energies of H, O and small molecules on Ru, Rh and Ir, derived from measurements, the mean absolute error was 0.33 eV (29% of the mean size) in rev-vdW-DF2, 0.49 (43%) in r²SCAN+rVV10, 0.33 (29%) in optB88-vdW and 0.29 (25%) in RPBE. In rev-vdW-DF2, all of them were too strong. RPBE's error is mostly that of NH₃ and two alkanes, which it binds too weakly or not at all. In rev-vdW-DF2, 7 differences between them of over 0.2 eV (0.61 on average) were 25% off, and 100% had the right sign. So rev-vdW-DF2 missed our pass mark (0.2 eV and 25%, with differences under 50% off and 85% right in sign). Trends between faces are barely tested. No measured case had a halogen, a precursor or a large ligand, or was on Mo or a compound.", "In all 26 whole reactions that were checked against tabulated enthalpies (of metal halides, carbonyls and RuO₄), all four methods put the way from the gaseous precursor to the film too far uphill, by a mean 1.6 to 1.9 eV a molecule (47% to 57% of the mean size). Their spread doesn't show this error, and how it's shared among the steps is unknown.", "A random 75 early fragments were searched again, about three times as hard and from another seed. In rev-vdW-DF2 that found a state over 0.1 eV lower (3% of a mean formation energy) in 6 of them, by at most 0.8 eV. The larger ones among them had had about 50 to 65 starts on PET-MAD, where later ones have 112."], "first_starts_that_became_something_else_on_PET-MAD": {"Al(acac)* + H*": 32, "AlH(CH3C(O)CC(CH3)O)* + H*": 6, "AlH(CH3C(O)CHC(CH2)O)* + H*": 4, "AlH2(CH3C(O)CC(CH3)O)*": 3, "others": 5}, "formation_energy_eV": {"reaction": "Al(solid) + 5 CH4(g) + 2 H2O(g) → AlH(acac)* + 8 H2(g)", "rev-vdW-DF2": 1.96, "r²SCAN+rVV10": 2.47, "optB88-vdW": 1.64, "RPBE": 3.95, "range": "2.31 eV, 92% of their mean size (0.83 eV without RPBE)", "signs": "agree"}, "in_rev-vdW-DF2": {"bonded": "Al to 3 Co; H to 1 Co", "bonds_to_the_slab_Å": {"Al1–Co(s)": [2.32, 2.45, 2.61], "H16–Co(s)": [1.59]}, "own_bonds_Å": {"C2–C6": 1.49, "Al1–O7": 1.83, "C6–O7": 1.3, "C6–C8": 1.4, "C8–C10": 1.4, "C10–C11": 1.49, "Al1–O15": 1.83, "C10–O15": 1.3, "Al1–H16": 1.83}, "bader_charge_e": 0.68, "bader_charges_e": {"Al1": 2.12, "C2": 0.01, "C6": 0.71, "O7": -1.3, "C8": -0.05, "C10": 0.71, "C11": 0.01, "O15": -1.3}, "work_function_eV": {"clean": 5.21, "with_it": 3.66}, "d_band_centre_of_the_bonded_atoms_when_clean_eV": -1.39, "moment_of_the_cell_μB": {"clean": 106.89, "with_it": 105.72}, "largest_move_of_a_slab_atom_Å": 0.11, "wavenumbers_cm-1": "32 46 55 64 82 127 137 145 165 178 231 268 339 372 383 409 525 537 616 631 696 787 825 931 935 998 1007 1008 1014 1168 1284 1333 1345 1348 1403 1411 1423 1426 1491 1516 1518 2896 2901 2992 2997 3054 3054 3119", "poses_and_their_eV_above_it_on_the_structures_mesh": [["Al to 3 Co; H to 1 Co", 0.0], ["Al to 3 Co; C to 1 Co (×2); O to 1 Co; H to 1 Co", 0.43]], "structure_Å": "Al1 0.00 0.00 1.98; C2 3.35 0.61 4.11; H3 3.94 0.00 4.81; H4 3.93 0.74 3.17; H5 3.20 1.62 4.52; C6 2.04 -0.01 3.76; O7 1.23 0.76 3.10; C8 1.74 -1.34 4.08; H9 2.49 -1.92 4.61; C10 0.49 -1.92 3.82; C11 0.17 -3.32 4.24; H12 0.89 -3.72 4.96; H13 0.19 -3.95 3.33; H14 -0.85 -3.37 4.64; O15 -0.45 -1.31 3.17; H16 -1.41 1.12 1.63; Co(s) 0.23 -1.37 -0.04; Co(s) -1.07 0.84 0.10; Co(s) 1.47 0.79 -0.02"}, "run_times": ["a search for a fragment's poses with the learned potential PET-MAD (80 atoms): 557 s on 16 vCPUs (AMD EPYC).", "relaxations with a learned potential, and not DFT (80 atoms): 28 s on one shared H100.", "rev-vdW-DF2 relaxation of a slab, 6 runs (64 to 80 atoms): 82 to 840 s each on 16 vCPUs (AMD EPYC, Intel Xeon).", "rev-vdW-DF2 single point on a slab, with a search for lower electronic states, 3 runs (64 to 80 atoms): 125 to 431 s each on 16 vCPUs (AMD EPYC, Intel Xeon).", "r²SCAN+rVV10 single point on a slab, with a search for lower electronic states, 2 runs (64 to 80 atoms): 301 to 679 s each on 16 vCPUs (AMD EPYC, Intel Xeon).", "optB88-vdW single point on a slab, with a search for lower electronic states, 2 runs (64 to 80 atoms): 136 to 294 s each on 16 vCPUs (AMD EPYC).", "RPBE single point on a slab, with a search for lower electronic states, 2 runs (64 to 80 atoms): 103 to 307 s each on 16 vCPUs (AMD EPYC, Intel Xeon).", "rev-vdW-DF2 force constants of an adsorbate by finite differences in the DFT code, 3 runs (80 atoms): 969 to 1,301 s each on 16 vCPUs (Intel Xeon)."]}